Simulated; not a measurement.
{"material": "amorphous Zn₅₆Ge₂₂Ga₁₄Zr₈ oxide", "family": "amorphous oxide semiconductors", "design": {"base": "Zn", "second": "Zr", "second_percent": 8, "third": "Ge", "third_percent": 22, "fourth": "Ga", "fourth_percent": 14}, "nominal_atomic_percent": {"Ga": 5.91, "Ge": 9.28, "O": 57.81, "Zn": 23.63, "Zr": 3.38}, "method": "One cell of this glass, which learned potentials quenched from the melt and DFT then relaxed. One cell's values scatter about the glass's. Springs kept the hot anions from pairing. So fast a quench leaves more disorder than a real glass has, and the composition may really crystallise or unmix. VASP then calculated the cells in r²SCAN+rVV10 at one k-point, without spin. A cell counts as relaxed if no force is over 0.15 eV/Å. A learned potential proposes how the ions follow a strain or a field, and directions in which it slides are pinned. That can leave one cell's modulus a fifth too high. The moduli are Voigt's averages, an upper bound. Neighbours are counted within 1.32 times the cation's usual distance to its three nearest anions, and their means are over the cations. The mean bond length averages each kind of bond's median. The formation energy is from the elements' crystals and molecules, whose runs had their own cutoff and k-meshes, with no correction. The electrons' responses are plain r²SCAN's. The spectrum is of independent electrons on a finer mesh, with the empty bands raised by HSE06's shift. Tauc's line is fitted where α is 30,000 to 200,000 per cm, and no gap is given where it ends well below the cells' lowest transitions. The index is at 633 nm, from ε∞ in a finite field, with that spectrum's dispersion.", "check_against_measurements": {"summary": "Against measurements on dense films and bulk glasses of oxides and oxynitrides, this method's mean error, and its root-mean-square error in a change, were: density 1% low and 5% (45 cases); Young's modulus 18% low and 21% (29 cases); index 1% high and 3% (34 cases); dielectric constant κ 3% low and 37% (76 cases); Tauc gap 13% low and 23% (31 cases, and 1 with no value). Over amorphous materials of all sorts, they were 1% high and 2% for 50 bond lengths, and 1% high and 13% for 53 coordination numbers. No formation energy or thermal conductivity was compared.", "properties": {"density": {"bar": "met", "least_change_taken_as_resolved": "12%"}, "Young's modulus": {"bar": "missed, with an error in a change of 21% (23% among films), against a bar of 11% and 64% for predicting no change", "least_change_taken_as_resolved": "26%"}, "refractive index": {"bar": "missed, with an error in a change of 4.1% among films, against a bar of 3.5% and 19% for predicting no change", "least_change_taken_as_resolved": "7%"}, "dielectric constant κ": {"bar": "missed, with an error in a change of 37% (45% among films), against a bar of 15% and 90% for predicting no change", "least_change_taken_as_resolved": "57%"}, "mean bond length": {"bar": "missed, with an error in a change of 2.7% among films, against a bar of 2% and 22% for predicting no change", "least_change_taken_as_resolved": "4%"}, "mean coordination number": {"bar": "missed, with an error in a change of 13% (15% among films), against a bar of 10% and 69% for predicting no change", "least_change_taken_as_resolved": "17%"}}}, "atoms_in_the_cell": {"Ga": 6, "Ge": 10, "O": 59, "Zn": 24, "Zr": 3}, "density_g_per_cm3": 5.212, "youngs_modulus_gpa": 87.984, "mean_coordination": 4.512, "mean_bond_length_angstrom": 1.946, "formation_energy_ev_per_atom": -1.867, "bulk_modulus_gpa": 75.207, "shear_modulus_gpa": 33.71, "failures": [], "structure_from_the_learned_potential": {"cubic_cell_side_angstrom": 10.835, "positions_angstrom": {"Ga": [[1.51, 10.091, 8.842], [9.47, 0.952, 7.921], [0.719, 4.648, 0.725], [6.939, 6.245, 8.186], [5.216, 2.54, 1.444], [5.746, 3.563, 6.639]], "Ge": [[2.547, 3.818, 5.738], [5.025, 8.103, 6.404], [2.058, 7.47, 6.959], [2.665, 2.106, 10.676], [8.893, 1.094, 5.173], [10.554, 6.232, 7.864], [5.298, 8.311, 9.44], [6.491, 8.746, 3.344], [0.301, 10.343, 3.186], [8.693, 6.759, 2.591]], "O": [[6.084, 1.16, 0.622], [4.123, 1.969, 9.689], [5.333, 9.94, 10.083], [9.4, 1.51, 1.053], [7.322, 2.541, 9.553], [4.999, 2.36, 3.279], [1.535, 6.248, 0.585], [10.731, 4.535, 7.543], [7.689, 5.292, 2.477], [8.772, 2.257, 6.611], [6.975, 8.048, 8.883], [9.861, 4.578, 0.01], [10.239, 2.056, 9.164], [3.665, 0.156, 4.903], [6.841, 3.852, 5.233], [10.428, 10.226, 9.057], [8.634, 5.886, 7.451], [10.384, 6.791, 2.896], [7.905, 7.791, 3.875], [6.739, 10.358, 2.707], [0.345, 7.081, 6.353], [4.276, 4.025, 5.571], [9.475, 10.612, 3.673], [5.399, 1.802, 7.284], [2.082, 2.324, 4.922], [5.509, 9.748, 6.951], [8.14, 7.388, 1.068], [1.661, 3.494, 10.338], [10.069, 7.219, 9.25], [1.757, 6.437, 8.341], [4.901, 5.682, 2.894], [1.679, 0.657, 10.625], [1.615, 9.159, 7.188], [3.385, 7.458, 5.772], [4.67, 7.085, 10.574], [3.585, 10.508, 2.206], [3.303, 2.369, 1.435], [8.921, 2.235, 3.756], [8.899, 8.583, 6.7], [4.27, 7.817, 8.081], [0.548, 4.043, 2.452], [0.484, 9.465, 1.683], [1.994, 0.758, 7.824], [1.142, 9.765, 4.622], [1.963, 5.202, 4.836], [5.244, 8.676, 4.577], [7.346, 0.263, 5.329], [7.098, 5.734, 10.098], [9.317, 5.255, 4.899], [5.851, 4.704, 8.029], [10.155, 0.28, 6.247], [5.507, 4.174, 0.75], [2.581, 7.797, 2.96], [6.353, 6.944, 6.423], [7.852, 0.072, 8.471], [1.089, 1.048, 2.788], [2.344, 8.979, 10.052], [2.44, 3.496, 7.446], [5.691, 8.145, 1.912]], "Zn": [[3.359, 9.232, 3.876], [5.42, 0.463, 5.69], [3.501, 1.912, 7.826], [1.88, 0.283, 5.968], [8.939, 6.223, 10.515], [3.318, 6.292, 3.788], [9.023, 8.805, 8.733], [7.439, 9.786, 6.81], [0.832, 3.242, 8.546], [8.309, 6.914, 5.713], [0.205, 5.258, 4.007], [8.19, 4.034, 3.875], [8.976, 2.961, 10.433], [9.054, 4.132, 6.534], [5.409, 4.214, 3.944], [2.321, 9.872, 0.892], [1.04, 7.543, 1.891], [10.629, 9.13, 6.035], [10.503, 2.394, 2.493], [8.22, 0.594, 2.272], [6.137, 4.043, 9.79], [5.329, 10.197, 1.25], [2.605, 7.034, 10.049], [10.528, 0.593, 10.627]], "Zr": [[3.126, 1.427, 3.35], [6.169, 0.978, 9.317], [6.001, 6.196, 1.169]]}}, "structure_relaxed_by_dft": {"cubic_cell_side_angstrom": 10.78, "positions_angstrom": {"Ga": [[1.531, 10.024, 8.799], [9.448, 0.918, 7.884], [0.734, 4.612, 0.735], [6.893, 6.205, 8.158], [5.219, 2.52, 1.461], [5.714, 3.532, 6.626]], "Ge": [[2.505, 3.801, 5.745], [4.987, 8.059, 6.355], [2.05, 7.402, 6.91], [2.675, 2.09, 10.631], [8.85, 1.041, 5.114], [10.502, 6.141, 7.797], [5.232, 8.285, 9.381], [6.462, 8.744, 3.344], [0.284, 10.282, 3.132], [8.677, 6.777, 2.566]], "O": [[6.121, 1.16, 0.63], [4.131, 1.961, 9.642], [5.27, 9.911, 10.035], [9.355, 1.515, 1.042], [7.278, 2.563, 9.465], [5.012, 2.335, 3.3], [1.554, 6.207, 0.575], [10.694, 4.447, 7.411], [7.676, 5.3, 2.432], [8.712, 2.189, 6.564], [6.921, 8.017, 8.838], [9.82, 4.553, 0.017], [10.194, 2.036, 9.129], [3.598, 0.204, 4.923], [6.839, 3.886, 5.247], [10.393, 10.154, 9.021], [8.586, 5.805, 7.434], [10.364, 6.823, 2.921], [7.872, 7.782, 3.862], [6.672, 10.363, 2.727], [0.344, 7.014, 6.282], [4.242, 3.906, 5.52], [9.404, 10.557, 3.642], [5.402, 1.763, 7.261], [1.958, 2.32, 4.928], [5.444, 9.698, 6.954], [8.15, 7.426, 1.039], [1.664, 3.472, 10.287], [10.05, 7.154, 9.185], [1.737, 6.34, 8.273], [4.908, 5.689, 2.91], [1.708, 0.626, 10.577], [1.615, 9.09, 7.148], [3.362, 7.417, 5.697], [4.641, 7.038, 10.518], [3.566, 10.49, 2.225], [3.299, 2.386, 1.451], [8.842, 2.222, 3.718], [8.863, 8.519, 6.675], [4.217, 7.734, 8.023], [0.562, 4.042, 2.478], [0.445, 9.439, 1.601], [1.939, 0.783, 7.794], [1.132, 9.693, 4.565], [1.976, 5.2, 4.828], [5.205, 8.681, 4.565], [7.31, 0.197, 5.315], [7.068, 5.697, 10.064], [9.254, 5.242, 4.864], [5.744, 4.705, 7.998], [10.181, 0.277, 6.19], [5.465, 4.169, 0.776], [2.585, 7.802, 2.896], [6.324, 6.902, 6.376], [7.833, 0.034, 8.455], [1.081, 1.052, 2.775], [2.39, 8.901, 9.992], [2.481, 3.48, 7.455], [5.679, 8.13, 1.898]], "Zn": [[3.274, 9.217, 3.922], [5.391, 0.435, 5.635], [3.505, 1.843, 7.763], [1.668, 0.422, 5.915], [8.912, 6.201, 10.463], [3.307, 6.303, 3.76], [8.997, 8.746, 8.712], [7.377, 9.685, 6.816], [0.843, 3.184, 8.487], [8.261, 6.857, 5.676], [0.217, 5.284, 4.033], [8.138, 4.027, 3.822], [8.922, 2.952, 10.363], [8.946, 4.068, 6.477], [5.385, 4.204, 3.941], [2.357, 9.787, 0.897], [1.035, 7.53, 1.831], [10.587, 9.034, 5.975], [10.443, 2.402, 2.489], [8.121, 0.654, 2.22], [6.037, 4.027, 9.749], [5.298, 10.149, 1.251], [2.617, 6.942, 9.962], [10.497, 0.565, 10.604]], "Zr": [[3.108, 1.446, 3.36], [6.159, 0.974, 9.257], [5.973, 6.182, 1.168]]}}, "run_times": ["melt and quench on the learned potential PET-MAD-S 1.6 (with VASP's single points, to correct its pressure), 6 runs (97 to 102 atoms): 2,259 to 3,826 s each on 16 vCPUs (AMD EPYC, Intel Xeon).", "r²SCAN+rVV10 relaxation in VASP, 6 runs (97 to 102 atoms): 925 to 2,146 s each on 16 vCPUs (AMD EPYC, Intel Xeon).", "r²SCAN response to a field in VASP, 4 runs (97 to 102 atoms): 1,915 to 3,125 s each on 16 vCPUs (AMD EPYC, Intel Xeon).", "r²SCAN+rVV10 force constants in VASP, 4 runs (97 to 102 atoms): 1,265 to 3,119 s each on 16 vCPUs (AMD EPYC).", "r²SCAN+rVV10 elastic constants in VASP, 6 runs (97 to 102 atoms): 2,205 to 5,213 s each on 16 vCPUs (AMD EPYC, Intel Xeon).", "HSE06 levels in VASP, 4 runs (97 to 102 atoms): 403 to 992 s each on 16 vCPUs (AMD EPYC, Intel Xeon).", "r²SCAN optical spectrum in VASP, 4 runs (97 to 102 atoms): 1,827 to 2,424 s each on 16 vCPUs (AMD EPYC)."]}